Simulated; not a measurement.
{"film": "amorphous In–Zn oxide (In:Zn = 1:3)", "defect": "one added H", "method": "Plane-wave PAW DFT in VASP 6.6.1, with the potentials In_d, Ga_d_GW, Zn, O and H, at 450 eV, in a periodic amorphous cell of about 72 metal atoms, made self-consistent at the one k-point (¼, ¼, ¼). Each run begins with a rough one in PBEsol, which in a charged cell gives a BRMIX warning, as it starts from neutral atoms. Every run is a single point at a structure that r²SCAN relaxed in our DFT code, in a cell that a learned potential had quenched. A defect's structure is a minimum from a search about one site. It needn't be the lowest there, nor its charge the stable one. The cell has one defect for about 100 O, and a uniform background cancels any charge. Its O are matched to the perfect film's by the least movement, which also names any vacant site, and a distance from the defect is from the nearest of that site and its H. r²SCAN and LAK are meta-GGAs, and HSE06 is a screened hybrid. A quadrupole coupling, as NMR sees it, is C_Q = eQV_zz/h, where V_zz is the largest principal value in size of the electric field gradient at the nucleus, with the atoms at rest and no spin. η is that tensor's asymmetry, from 0 to 1, and near 1 the sign of C_Q means little. Q is 2.85783 for ²H, −25.58 for ¹⁷O, 772 for ¹¹⁵In, 107 for ⁷¹Ga and 122 for ⁶⁷Zn, in mb (Pyykkö, Mol. Phys. 116, 1328, 2018), the last good to 8%. The cores are frozen, so their polarisation is left out. The atoms described are any H, any hydroxyl's O, the nearest metal to any H on metal and, where electrons are trapped, the nearby metal or pair of metals whose spheres gain most s electrons in r²SCAN. Beside an H, those must also match the metals that hold the electrons in our DFT code. If that leaves no O or no metal, the most changed one is added, which is that within 4 Å whose 1s level the defect moves most, up or down. In, Ga and Zn count as bonded to O within 2.65, 2.35 and 2.5 Å, and to H within 2.45, 2.2 and 2.25, and H to O within 1.3.", "film's_making": "The film is modelled by 7 cubic, periodic and stoichiometric cells of 153 atoms, with no surface and no hydrogen of their own. A learned potential cooled each from a melt, at 30 K/ps from 1,900 to 700 K, at no pressure. Most compositions were cooled more slowly, but those like this one then tend to crystallise. 3 more of this film's cells were dropped for beginning to crystallise. r²SCAN relaxed the cells to zero pressure, though a cube keeps a shear stress of about 1 GPa, and aged them: it put a vacancy (neutral, and +2) or a proton at each O, or a hydride beside each metal atom, relaxed, undid that and relaxed again, and kept any form that was over 0.04 eV lower with no O–O or metal–metal bond. A wider search can still find lower ones. A sputtered or ALD film isn't made so, and its structure may differ.", "known_errors": "Against PySCF's r²SCAN with all electrons in 11 small molecules, the gradients at In, Ga and Zn were on average 10 to 12% too small with the usual potentials, and 2 to 4% with semicore ones, which free the next s and p shells. With either they were about 4% too small at O, and 3% too large at H. In four cells of amorphous InGaZnO₄, semicore potentials raised In's by 10%, Ga's by 9% and Zn's by 4%. No value here is corrected for that. In five defects' cells with the usual potentials, a cutoff of 600 eV or four k-points moved an element's in r²SCAN by under 1% on average. No larger cell was tried, and no second code has repeated a film.", "lab_check": "Against seven measured couplings of Zn, Ga and O in crystalline oxides and hydroxides, r²SCAN's median miss was 20%, which misses our bar of 15%, LAK's 20% and HSE06's 18%. r²SCAN's were 20 to 26% too small at three Ga, 43% at the one Zn, and up to 17% too large at three O. With semicore potentials, which we tried afterwards, its median miss was 18%. We found none at In or H, or in a film.", "series": "Quadrupole couplings: added H atoms in amorphous In–Zn oxide (In:Zn = 1:3)", "cell": {"name": "cell 5, site 138", "atoms_with_no_defect": "In18 Zn54 O81", "side_Å": 12.4, "film's_density_g/cm³": 6.03}, "charge": "−1", "hydrogen_is": "a hydroxyl", "atoms_within_4_Å_of_the_defect_or_described_below,_by_their_numbers_in_this_cell,_xyz_in_Å": "H 153: 0.00 0.00 0.00; O 138: 0.16 -0.81 -0.52; O 91: -0.90 1.46 0.38; O 148: 2.23 0.72 0.14; Zn 55: 2.09 -1.27 -0.42; In 1: -0.48 0.11 -2.44; Zn 57: -2.61 0.12 0.32; In 12: 1.06 2.44 0.01; Zn 31: -0.16 -2.29 1.36; O 140: -2.35 -0.66 -1.58; O 149: 1.72 -1.76 1.56; Zn 64: 2.10 0.08 2.07; Zn 34: -2.13 -2.46 -0.69; Zn 44: -1.53 2.06 2.13; O 116: -0.40 -3.29 -0.39; O 105: -2.90 -1.78 1.04; O 107: -0.86 -1.59 3.08; In 11: -1.95 2.98 -0.92; O 124: -2.95 0.75 2.23; O 109: -1.86 1.91 -2.79; O 101: 1.37 -2.13 -2.97; O 104: 0.01 3.74 -1.16; O 145: 1.25 0.58 3.71; O 135: 1.20 3.17 2.06; In 10: 2.08 0.91 -3.43", "about_this_form": ["In r²SCAN this form's highest filled level lies over the conduction edge or within 0.3 eV of it, so in a larger cell the band may take its electrons.", "Its H is bonded as at charge +1, and metals nearby trap the two further electrons. Except in Ga-rich films with no In, such forms nearly always lie over their site's form at +1 in HSE06, even with the Fermi level at the conduction edge."], "nuclei": [{"nucleus": "²H of atom 153", "is": "a hydroxyl's H", "neighbours_(and_how_many_O_each_metal_has)": "nearest O at 0.978 and 1.75 Å; its O has Zn at 1.99 Å (4 O), In at 2.22 Å (4 O), Zn at 2.42 Å (5 O)", "C_Q_MHz": {"r²SCAN": 0.247, "LAK": 0.246, "HSE06": 0.249}, "η": {"r²SCAN": 0.03, "LAK": 0.03, "HSE06": 0.03}}, {"nucleus": "¹⁷O of atom 138", "is": "a hydroxyl's O", "neighbours_(and_how_many_O_each_metal_has)": "Zn at 1.99 Å (4 O), In at 2.22 Å (4 O), Zn at 2.42 Å (5 O); H at 0.978 Å", "from_the_defect_Å": 0.98, "in_the_perfect_film": "In at 2.08 Å (5 O), In at 2.11 Å (5 O), Zn at 2.15 Å (4 O), In at 2.35 Å (6 O)", "moved_from_there_Å": 1.98, "in_the_perfect_film_in_r²SCAN": {"C_Q_MHz": 2.1, "η": 0.75}, "C_Q_MHz": {"r²SCAN": -4.9, "LAK": -5.32, "HSE06": -5.02}, "η": {"r²SCAN": 0.72, "LAK": 0.61, "HSE06": 0.7}}, {"nucleus": "¹¹⁵In of atom 10", "is": "a metal with a share of the trapped electrons", "neighbours": "O at 2.12, 2.17, 2.25 and 2.30 Å; nearest metal In at 2.85 Å", "from_the_defect_Å": 4.11, "in_the_perfect_film": "O at 2.08, 2.11, 2.13, 2.19 and 2.22 Å; nearest metal In at 3.06 Å", "moved_from_there_Å": 0.24, "s_electrons_gained_in_r²SCAN": 0.11, "in_the_perfect_film_in_r²SCAN": {"C_Q_MHz": -154, "η": 0.32}, "C_Q_MHz": {"r²SCAN": 242, "LAK": 243, "HSE06": 259}, "η": {"r²SCAN": 0.88, "LAK": 0.93, "HSE06": 0.85}}, {"nucleus": "¹¹⁵In of atom 1", "is": "a metal with a share of the trapped electrons", "neighbours": "O at 2.13, 2.20, 2.22 and 2.29 Å; nearest metal In at 2.85 Å", "from_the_defect_Å": 2.49, "in_the_perfect_film": "O at 2.08, 2.08, 2.14, 2.17 and 2.24 Å; nearest metal In at 3.06 Å", "moved_from_there_Å": 0.5, "s_electrons_gained_in_r²SCAN": 0.09, "in_the_perfect_film_in_r²SCAN": {"C_Q_MHz": -135, "η": 0.95}, "C_Q_MHz": {"r²SCAN": -203, "LAK": -220, "HSE06": -225}, "η": {"r²SCAN": 0.94, "LAK": 0.85, "HSE06": 0.87}}], "other_atoms_within_4_Å": {"columns": "the atom (and its neighbours), its distance from the defect in Å, C_Q in MHz in the perfect film in r²SCAN, the same here in r²SCAN, LAK and HSE06, and η here in r²SCAN", "rows": ["O 91 (In2Zn2) 1.75 2.43 2.33 2.28 2.36 0.26", "O 148 (In2Zn2) 2.35 1.97 -2.24 -2.15 -2.35 0.90", "Zn 55 (4 O) 2.48 -24.6 -28.6 -29.0 -29.9 0.18", "Zn 57 (5 O) 2.63 19.0 24.5 25.1 24.7 0.35", "In 12 (5 O, was 6 O) 2.66 -348 -272 -271 -290 0.55", "Zn 31 (5 O, was 4 O) 2.67 32.9 26.2 26.8 26.5 0.35", "O 140 (In2Zn2) 2.91 2.49 -2.37 -2.21 -2.51 0.30", "O 149 (Zn4) 2.91 -2.72 2.74 2.60 2.87 0.16", "Zn 64 (4 O) 2.95 29.0 27.5 28.0 27.9 0.33", "Zn 34 (4 O) 3.33 17.2 20.1 20.4 20.4 0.10", "Zn 44 (4 O) 3.34 36.0 36.4 37.1 37.1 0.49", "O 116 (InZn3) 3.34 2.48 3.41 3.30 3.47 0.20", "O 105 (Zn4) 3.56 -2.76 -2.63 -2.54 -2.70 0.47", "O 107 (InZn3) 3.58 -2.09 -2.03 -1.92 -2.07 0.64", "In 11 (6 O) 3.68 133 132 130 139 0.54", "O 124 (Zn4) 3.78 1.99 -1.88 -1.81 -1.92 0.80", "O 109 (In3Zn) 3.85 -2.05 -1.69 -1.61 -1.84 0.24", "O 101 (In2Zn) 3.90 -3.05 -2.82 -2.72 -2.93 0.58", "O 104 (In2Zn) 3.91 4.67 4.99 4.61 5.27 0.28", "O 145 (Zn4) 3.96 -1.77 -2.12 -2.00 -2.17 0.57", "O 135 (InZn3) 3.97 -2.30 -2.58 -2.49 -2.65 0.88"]}, "run_times": ["r²SCAN ground state, with core levels and field gradients, in VASP, 2 runs (153 to 154 atoms): 433 to 571 s each on 16 vCPUs (AMD EPYC).", "LAK ground state, with core levels and field gradients, in VASP (154 atoms): 559 s on 16 vCPUs (Intel Xeon).", "HSE06 ground state, with core levels and field gradients, in VASP (154 atoms): 2,010 s on 16 vCPUs (Intel Xeon)."]}